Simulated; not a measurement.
{"formula": "Co(VO)2(PO4)2", "space_group": "P2_1/c", "property": "band gap and magnetic moments under pressure", "method": {"name": "r²SCAN+U (U = 2.3 eV on Co and 1 eV on V), from cells of slightly less and more volume with the shape and atoms relaxed, at 0 K", "program": "dft", "known_error": "In our tests of r²SCAN on nine mostly stiff crystals without moments, the gap's dE/d ln V was on average 1.0 eV from the measured one and its dE/dP 7 meV per GPa, though a soft crystal's error per GPa can be many times that, and those tests say nothing of a magnet's slopes."}, "notes": ["The remaining notes are on the crystal's structure and ground state.", "In our tests on oxides, the gap in r²SCAN with a U missed measured ones by 0.5 eV on average, and was about as often too wide as too narrow.", "r²SCAN+U can choose the wrong magnetic order, or give one to a crystal that really has none."], "structure": {"cell": {"a": 6.341, "b": 7.333, "c": 7.349, "beta": 89.9}, "sites": [["Co", "2a", 0, 0, 0], ["V", "4e", 0.2592, 0.2203, 0.3304], ["P", "4e", 0.2512, 0.6218, 0.1253], ["O", "4e", 0.0572, 0.7502, 0.6199], ["O", "4e", 0.2245, 0.0055, 0.7923], ["O", "4e", 0.2334, 0.1628, 0.1135], ["O", "4e", 0.2617, 0.5089, 0.9519], ["O", "4e", 0.4434, 0.7451, 0.1448]], "relaxed_in": "r²SCAN+U (U = 2.3 eV on Co and 1 eV on V)", "starting_structure": "a calculated one from the Materials Project"}, "values": {"gap_slope_with_pressure_meV_per_GPa": -21.4, "gap_slope_with_log_volume_eV": 2.17, "least_direct_gap_slope_with_log_volume_eV": 2.11, "log_moment_slope_with_log_volume": 0.1, "hydrostatic_bulk_modulus_GPa": 101}, "ground_state": {"method": "r²SCAN+U", "program": "dft", "energy_above_hull_meV_per_atom": 0, "band_gap_eV": 1.77, "magnetic_order": "antiferromagnetic"}, "notes_on_the_results": {"notes": ["With 2% less and more volume (steps of 0.02 in ln V), and the shape and atoms relaxed, in the same magnetic order, the pressure changes by +2.17 and −1.88 GPa, which is a bulk modulus of 101 GPa. Each 1% of volume changes a by 0.14%, b by 0.31% and c by 0.56%, and the angles too.", "The r²SCAN+U gap changes by −45 meV when squeezed and by +42 meV when stretched, so dE/d ln V is 2.17 eV and dE/dP is −21.4 meV per GPa.", "The least direct gap changes by −43 meV when squeezed and by +41 meV when stretched, so its dE/d ln V is 2.11 eV and its dE/dP is −20.8 meV per GPa.", "The integral of the spin density's size, which is 0.37 μB per atom, changes by −0.21% when squeezed and by +0.18% when stretched, so d ln m/d ln V is 0.10."]}, "run_times": {"this_property": ["r²SCAN+U relaxation in a fixed cell, 9 runs (60 atoms, 60 k-points, spin-polarised): from 2.5 min (2 steps) to 6.5 min (6 steps) on 16 vCPUs (AMD EPYC), summing to 42 min.", "r²SCAN+U single point with band energies, 3 runs (60 atoms, 60 k-points, bands at 42 k-points, spin-polarised): 96 s to 1.9 min each on 16 vCPUs (AMD EPYC), summing to 5.1 min.", "Together these used 13 vCPU-hours."]}}